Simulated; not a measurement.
{"formula": "YFe2Co2B", "space_group": "Cmm2", "property": "plasma frequency and Fermi velocity", "method": {"name": "r²SCAN", "program": "The DFT code and BoltzTraP2 26.3.1", "known_error": "In our tests on 28 metals, its plasma frequencies missed the measured ones by 13% in the median and were mostly too high, most of all in the magnets Fe and FeSn, at 1.7 and 2.6 times the measured."}, "notes": ["BoltzTraP2 interpolated the bands from 323 irreducible k-points. The sums over the Fermi surface are at 300 K, without spin–orbit coupling. The plasma frequency is Drude's, unscreened. All electrons are taken to have one mean free path λ, which isn't calculated. Correlations that make electrons heavier are left out.", "These are the figures of the magnetic order that is given, and can change much with that order.", "The remaining notes are on the crystal's structure and ground state.", "r²SCAN puts the magnetic metals Cr, Fe and Co too low in energy beside many of their compounds, so one that has been made can seem unstable, most of all where that element is among its competing phases.", "r²SCAN can give a metal moments that are too large, or that the real one lacks, and can choose the wrong order."], "values": {"plasma_frequency_eV": 1.64, "rms_fermi_velocity_1e5_m_per_s": 1.91, "resistivity_times_mean_free_path_1e-16_ohm_m2": 40.2, "lowest_plasma_frequency_eV": 1.09, "highest_plasma_frequency_eV": 1.86, "resistivity_times_mean_free_path_along_best_axis_1e-16_ohm_m2": 29.0, "resistivity_times_mean_free_path_along_worst_axis_1e-16_ohm_m2": 105}, "structure": {"cell": {"a": 5.114, "b": 8.755, "c": 6.883}, "sites": [["Y", "2a", 0, 0, 0], ["Y", "2a", 0, 0, 0.4961], ["Fe", "4c", 0.25, 0.25, 0.7154], ["Fe", "4e", 0, 0.3343, 0.0079], ["Co", "2b", 0, 0.5, 0.2893], ["Co", "2b", 0, 0.5, 0.716], ["Co", "4c", 0.25, 0.25, 0.2901], ["B", "4e", 0, 0.3334, 0.4988]], "relaxed_in": "r²SCAN", "starting_structure": "a calculated one, made by putting other elements into a structure from the Materials Project or the Crystallography Open Database and relaxing it with the learned potential PET-OMat"}, "ground_state": {"method": "r²SCAN", "program": "dft", "energy_above_hull_meV_per_atom": 90, "magnetic_order": "antiferromagnetic"}, "notes_on_the_results": {"notes": ["The plasma frequency is 1.86 eV along a, 1.84 along b and 1.09 along c, with a root mean square of 1.64. On their own k-mesh, these sums have 0.36 states per eV and atom at the Fermi level.", "The resistivity times λ is 29.0 × 10⁻¹⁶ Ω m² along a, 32.5 along b and 105 along c, with a harmonic mean of 40.2."]}, "run_times": {"this_property": ["r²SCAN single point with band energies, 8 runs (24 atoms, 300 k-points, spin-polarised): from 56 s (bands at 59 k-points) to 2.4 min (bands at 160 k-points) on 16 vCPUs (AMD EPYC), summing to 16 min.", "BoltzTraP2, band interpolation and Boltzmann transport, 3 runs (24 atoms, 24 bands): from 4 s (59 irreducible k-points) to 4 s (323 irreducible k-points) on 4 vCPUs (AMD EPYC), summing to 12 s.", "Together these used 4.3 vCPU-hours."]}}